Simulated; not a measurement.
{"formula": "CrF3·2H2O", "space_group": "P2_1/c", "property": "relaxed structure and formation energy", "method": {"name": "r²SCAN+U+rVV10 (U = 1 eV on Cr)", "program": "dft", "known_error": "On molecular and organic crystals with hydrogen in our tests, none with a Hubbard U, it put 14 formation energies 0.1 eV per atom below their measured enthalpies, and made volumes 5% too small, on average. Its competing phases and elements may have used any of our builds. Put on one zero, their energies agreed within 0.13 meV per atom in nine of ten, but about one magnetic run in fifty ended in another state."}, "notes": ["A learned potential took the relaxation's first steps, and DFT finished it. No distortion of lower symmetry was looked for, except any that an order of spins or orbitals brings, so the crystal may be unstable against one.", "The hull is built from a list of measured and predicted phases of these elements, in the same method. Most of those were relaxed by a learned potential and then loosely by DFT, which in a few left the potential's cell as it was.", "The energies of the metals with a U, and of O₂, F₂ and Cl₂, each have a shift that is fitted to measured formation enthalpies.", "In our tests on fluorides of Cr and Co, the method favoured the metal's higher valence by about 0.2 eV per metal atom, which bears on the energy above the hull.", "The formation energy leaves out zero-point energy, which matters with so much hydrogen.", "A label such as Cr1 counts that element's sites, in the structure's order.", "The formation energy is relative to Cr's fitted energy, O₂'s fitted energy, H₂ molecules and F₂'s fitted energy.", "Our list of phases has no other structure of this formula, so none was compared.", "In our tests on five chlorides and bromides, the gap in r²SCAN with a U was up to 1.5 eV too narrow. We have tested no fluoride, whose gap may be several eV too narrow.", "r²SCAN+U+rVV10 can choose the wrong magnetic order, or give one to a crystal that really has none."], "values": {"formation_energy_eV_per_atom": -1.9, "energy_above_hull_meV_per_atom": 0, "band_gap_eV": 3.72, "gap_is_direct": false, "least_direct_gap_eV": 3.76, "density_g_per_cm3": 2.82, "volume_Å3_per_atom": 8.54, "magnetic_order": "antiferromagnetic", "kind_of_order_is_decided_in_this_method": true, "net_moment_μB_per_formula_unit": 0.0, "dimensions_of_bonding": 1, "is_polar": false, "nearest_neighbours_Å": {"O–H": 0.99, "H–F": 1.6, "Cr–F": 1.89}, "neighbours": {"Cr1 and Cr2": "4 F at 1.89 to 1.92 Å and 2 O at 1.98 Å [CrF₄O₂ octahedron]", "O1 and O2": "2 H at 0.99 Å (106 to 107° apart) and 1 Cr at 1.98 Å", "H1, H2, H3 and H4": "1 O at 0.99 Å, facing 1 F at 1.60 to 1.64 Å (O–H···F 169 to 178°)", "F1 and F3": "2 H at 1.60 to 1.64 Å (bonded to other atoms) and 1 Cr at 1.89 to 1.90 Å", "F2": "2 Cr at 1.91 and 1.92 Å (149° apart)"}, "shortest_distances_of_other_pairs_Å": {"Cr–Cr": 3.69}, "lowest_mixture_of_other_formulas": [{"formula": "CrF3·3H2O", "space_group": "R3m", "share_of_atoms": 0.867, "formation_energy_eV_per_atom": -1.712, "structure_is_by_analogy": true}, {"formula": "CrF3", "space_group": "R-3c", "share_of_atoms": 0.133, "formation_energy_eV_per_atom": -3.045, "structure_is_from": "the Materials Project"}], "energy_above_that_mixture_meV_per_atom": -11}, "structure": {"cell": {"a": 5.312, "b": 9.62, "c": 7.029, "beta": 108.09}, "sites": [["Cr", "2a", 0, 0, 0], ["Cr", "2d", 0.5, 0, 0.5], ["O", "4e", 0.1218, 0.1624, 0.8788], ["O", "4e", 0.2476, 0.6277, 0.0677], ["H", "4e", 0.2249, 0.1454, 0.7858], ["H", "4e", 0.2232, 0.2319, 0.9761], ["H", "4e", 0.2518, 0.6292, 0.2093], ["H", "4e", 0.2571, 0.7251, 0.0257], ["F", "4e", 0.2561, 0.6165, 0.4427], ["F", "4e", 0.2365, 0.0527, 0.2557], ["F", "4e", 0.3903, 0.1497, 0.6303]], "relaxed_in": "r²SCAN+U+rVV10 (U = 1 eV on Cr)", "before_relaxation": {"source": "a guess, made by putting other elements into another crystal's structure, and relaxing or resizing it with learned potentials", "space_group": "P2_1/c", "cell": {"a": 5.514, "b": 9.867, "c": 7.137, "beta": 107.24}, "sites": [["Cr", "2a", 0, 0, 0], ["Cr", "2d", 0.5, 0, 0.5], ["O", "4e", 0.1403, 0.1557, 0.8898], ["O", "4e", 0.2723, 0.631, 0.0753], ["H", "4e", 0.2279, 0.1417, 0.7888], ["H", "4e", 0.2287, 0.2291, 0.9784], ["H", "4e", 0.2556, 0.6309, 0.2095], ["H", "4e", 0.2609, 0.7249, 0.0259], ["F", "4e", 0.2207, 0.6235, 0.4254], ["F", "4e", 0.2439, 0.0317, 0.2526], ["F", "4e", 0.3602, 0.1429, 0.6142]]}}, "notes_on_the_results": {"notes": ["Through its 2 O and 4 F, each Cr shares corners with 2 Cr (Cr–F–Cr 149°).", "The strongest bonds, judged by their lengths, form chains, and the shortest contact between those is H–F at 1.60 Å. Between atoms other than H it is O–F at 2.58 Å.", "The relaxed crystal is itself among the listed phases, one built by analogy with a form of VO₂H₄F₃.", "Occupations of the d shells' natural orbitals, out of 1 for each spin, with U = 1 eV on Cr: Cr1, majority 0.98, 0.97 × 2, 0.27, 0.23 and minority 0.22, 0.19, 0.09, 0.08, 0.06; Cr2, majority 0.98, 0.97 × 2, 0.27, 0.23 and minority 0.22, 0.19, 0.09, 0.08, 0.06.", "The band gap is indirect, from the zone-boundary point k = (0.5, 0.5, 0) to Γ. The least direct gap lies at the zone-boundary point k = (0.5, 0.5, −0.5). Here k is in the reciprocal axes of the conventional cell."]}, "run_times": {"relaxation_and_ground_state": ["The learned potential PET-OMat, first guess at the structure, which DFT may not use (40 atoms): 13 s on 4 vCPUs (AMD EPYC).", "r²SCAN+U+rVV10 single point, 25 runs (spin-polarised): from 5 s (40 atoms, 20 k-points, light settings) to 30 s (80 atoms, 12 k-points, light settings) on 16 vCPUs, summing to 5.9 min.", "r²SCAN+U+rVV10 single point (40 atoms, 20 k-points, light settings): 18 s on 4 vCPUs (Intel Xeon).", "r²SCAN+U+rVV10 relaxation, 5 runs (40 atoms, spin-polarised): from 18 s (36 k-points, 2 steps) to 2.0 min (120 k-points, 5 steps) on 16 vCPUs (Intel Xeon), summing to 4.4 min.", "r²SCAN+U+rVV10 single point with band energies, 3 runs (40 atoms, 120 k-points, spin-polarised): from 59 s (bands at 53 k-points) to 91 s (bands at 107 k-points) on 16 vCPUs (Intel Xeon), summing to 3.6 min.", "Together these used 3.7 vCPU-hours."]}}